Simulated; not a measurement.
{"formula": "Rb2CaCe2S6", "space_group": "C2/m", "property": "spin–orbit splittings at the band edges", "method": {"name": "r²SCAN with spin–orbit coupling", "program": "dft", "known_error": "In our tests on 11 semiconductors with no atom heavier than tellurium, r²SCAN's split-off energies were typically 5% under the measured ones (in Carrier and Wei, arXiv:cond-mat/0403409), while its gaps are usually too narrow, and its spin splittings have had only one test against measurement (Sakano et al., arXiv:1205.3005)."}, "notes": ["The bands, and so the gap, were made self-consistent with spin–orbit coupling, with no atom moved.", "The crystal has an inversion, which with time reversal keeps every level twofold, so no band's spins are split.", "Coordinates of k are in the reciprocal axes of the conventional cell.", "The remaining notes are on the crystal's structure and ground state.", "r²SCAN leaves the 4f electron of trivalent Ce at the Fermi level, which can make an insulator a metal. A partly filled 4f shell has several states in r²SCAN, and a calculation can end in one that is up to 0.1 eV per atom above the lowest.", "The gap in r²SCAN+rVV10 is typically 20 to 30% too narrow, by our tests."], "caution": "The crystal's structure or ground state is in some doubt; see the notes after the results.", "values": {"r²SCAN_gap_without_the_coupling_eV": 1.51, "r²SCAN_gap_with_the_coupling_eV": 1.43, "valence_top_at": "zone-boundary point k = (0.5, 0.5, 0)", "conduction_bottom_at": "near k = (0, 0.33, 0.5)", "valence_spin_splitting_meV": 0, "valence_spin_splitting_coefficient_α_eV_Å": 0, "conduction_spin_splitting_meV": 0, "conduction_spin_splitting_coefficient_α_eV_Å": 0}, "structure": {"cell": {"a": 7.063, "b": 12.294, "c": 8.006, "beta": 106.36}, "sites": [["Rb", "4g", 0, 0.1619, 0], ["Ca", "2c", 0, 0, 0.5], ["Ce", "4h", 0, 0.3343, 0.5], ["S", "4i", 0.2838, 0, 0.3108], ["S", "8j", 0.2323, 0.1747, 0.6887]], "relaxed_in": "r²SCAN+rVV10", "starting_structure": "a calculated one from the Alexandria database"}, "ground_state": {"method": "r²SCAN+rVV10", "program": "dft", "energy_above_hull_meV_per_atom": 46, "magnetic_order": "none"}, "notes_on_the_results": {"notes": ["Without the coupling, neither edge is a threefold level that lies clear of the other bands, so no split-off energy is given.", "The remaining notes are on the crystal's structure and ground state.", "Its Ce comes out tetravalent, with no moment, which is doubtful in a compound without N, O, F or Cl: in our tests Ce was trivalent in all 30 such compounds that had a gap and a measured structure, though most of their formulas ask for that. So the real crystal, if it exists, may have moments on Ce, and then a narrower gap or none, whatever the method's usual error."]}, "run_times": {"this_property": ["r²SCAN single point, 2 runs (11 atoms): 6 s (30 k-points) and 13 s (108 k-points) on 4 vCPUs (AMD EPYC).", "r²SCAN single point with band energies (11 atoms, 30 k-points, bands at 77 k-points): 5 s on 16 vCPUs (AMD EPYC).", "r²SCAN single point with band energies (11 atoms, 30 k-points, bands at 38 k-points): 22 s on 4 vCPUs (Intel Xeon).", "r²SCAN+SOC single point with band energies (11 atoms, 30 k-points, with a search for the band edges over many further k-points): 14 s on 16 vCPUs (AMD EPYC).", "Together these used 7.8 vCPU-minutes."]}}